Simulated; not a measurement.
{"formula": "LaAu2Ge2", "space_group": "I4/mmm", "property": "sound speeds, the Debye temperature, and rough estimates of the thermal conductivity", "method": {"name": "Christoffel's equation for sound, starting from the crystal as relaxed in r²SCAN", "program": "dft", "run_in": "r²SCAN", "by_quantity": ["Debye temperature, longitudinal speed of sound, transverse speed of sound: r²SCAN, from the elastic constants"], "in_general": "The elastic constants, from strained cells in the ground state's own method, give the speeds and the Debye temperature. Cahill's model gives the conductivity of a glass, and Slack's formula a rough one for the crystal, with no scattering calculated and the anharmonicity guessed from Poisson's ratio. In our test on 51 measured crystals, with r²SCAN's elastic constants, Slack's was typically off by a factor of 2.6, either way. The ground state's own program gives the stresses. Our own scripts fit the elastic constants to them, and apply the published formulas."}, "caution": "Some of these results are doubtful; see the notes after them.", "values": {"longitudinal_sound_speed_of_a_polycrystal_in_km/s": 3.73, "shear_sound_speed_of_a_polycrystal_in_km/s": 1.86, "Debye_mean_of_the_sound_speeds_in_km/s": 2.07, "highest_sound_speed_in_any_direction_in_km/s": 3.91, "lowest_sound_speed_in_any_direction_in_km/s": 1.49, "acoustic_impedance_of_a_polycrystal_in_MRayl": 40.1, "Debye_temperature_from_the_elastic_constants_in_K": 224, "least_lattice_thermal_conductivity_at_300_K_by_Cahill's_model_in_W/(m_K)": 0.52, "lattice_thermal_conductivity_at_300_K_by_Slack's_formula_in_W/(m_K)": null}, "structure": {"cell": {"a": 4.469, "c": 10.49}, "sites": [["La", "2a", 0, 0, 0], ["Au", "4d", 0, 0.5, 0.25], ["Ge", "4e", 0, 0, 0.3825]], "relaxed_in": "r²SCAN", "starting_structure": "a calculated one from the Alexandria database"}, "notes_on_the_results": {"notes": ["Sound, from the elastic constants by the DFT code's r²SCAN: in a polycrystal 3.73 km/s lengthwise and 1.86 in shear, from a bulk modulus of 99.9 GPa, a shear modulus of 37.1 GPa and a density of 10.75 g/cm³. Its acoustic impedance is 40.1 MRayl.", "The three waves' speeds in km/s are 3.80, 2.05 and 1.49 along a; 3.75, 2.05 and 2.05 along c. Over all directions they range from 1.49 to 3.91.", "Debye temperature: 224 K, from a mean speed of 2.07 km/s, which is over the single crystal's directions and weights the slowest waves most.", "Cahill's model gives 0.52 W/(m K) at 300 K for the conductivity that its lattice would have as a glass, which is roughly the least that it could have.", "In r²SCAN it is a metal, whose electrons carry and scatter heat, so Slack's estimate is left out.", "A strain moves atoms by up to 0.08 Å, so a constant may depend on the strain's size."]}, "run_times": {"this_calculation": ["r²SCAN relaxation in a fixed cell for the elastic constants, 5 runs (5 atoms, 15×15×15 k-mesh): from 30 s (3 steps) to 7.7 min (6 steps) on 16 vCPUs, summing to 16 min.", "r²SCAN single point for the elastic constants (5 atoms, 15×15×15 k-mesh): 20 s on 4 vCPUs (AMD EPYC).", "Together these used 4.2 vCPU-hours."]}}